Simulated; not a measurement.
{"material": "amorphous Sn₀.₇Ta₀.₃O₂.₁₅ on GaN", "family": "amorphous insulators on GaN and silicon carbide", "design": {"channel": "GaN", "host": "Sn", "guest": "Ta", "share": 0.3, "nitrogen": 0}, "what": "one cell of amorphous Sn₀.₇Ta₀.₃O₂.₁₅", "formula": "Sn23Ta10O71", "method": "Quenched from the melt with the learned potential PET-MAD, which also gave the vibrations, and relaxed with its cell in r²SCAN (our DFT code). The gap with vibrations is from one snapshot, so its difference from the gap at rest is noisy. A gap is at Γ. It passes over one filled level for every 20 anions, and up to as many empty ones that are spread over fewer than ten atoms. The optical permittivity is from r²SCAN in VASP.", "check_against_measurements": {"summary": "Barriers for holes were compared with 18 photoemission values from three groups, mostly of simple oxides on GaN. A change of insulator within one group's values was 0.63 eV off, against 1.03 eV for predicting no change, but among the metal oxides alone it was hardly better than predicting no change. Barriers for electrons failed the same check (1.6 eV off, no better than no change), and oxynitrides, the interface's own dipole and the other properties are unchecked.", "properties": {"barrier for holes": {"bar": "missed, with an error in a change of 0.63 eV, where 0.5 was allowed and predicting no change gives 1.03", "least_change_taken_as_resolved": "0.65 eV"}}, "failed": {"barrier for electrons": "an error in a change of 1.63 eV, against a bar of 0.50 and 1.60 for predicting no change"}}, "known_limit": "Against 12 measured cases on GaN and SiC, ten of this method's conduction edges were within about 0.8 eV, as often high as low. MgO's was about 3 eV too low, and that of an oxide of Al and Ti 1.5 eV too high. So a change in the barrier for electrons between insulators was no better than predicting none.", "caveats": ["By our own rule, a cell is partly crystallised if its cations' strongest Bragg peak is over half a perfect crystal's. Glassy ones have 0.15 to 0.4 of it, and some lie between.", "The hybrid's gaps of these glasses can miss those of real films by about 2 eV either way. Silica's is 9.9 eV against a measured 8.9 (Afanas'ev and Stesmans, 2000), and MgO's barriers on GaN are 2.3 eV for holes and 0.1 for electrons, against a measured 1.2 and 2.8 (Supardan and colleagues, 2019)."], "quench_ps": 14.4, "partly_crystallised": false, "density_g_cm3": 6.925, "optical_permittivity_zz": 4.135, "gap_ev": {"r2scan": 2.473, "hse06": 3.519, "dielectric_dependent_pbe0": 4.185, "dielectric_dependent_pbe0_with_vibrations": 4.044}, "cations": {"Sn": {"anions_around": 5.783, "median_bond_angstrom": 2.069}, "Ta": {"anions_around": 6.1, "median_bond_angstrom": 2.016}}, "largest_force_left_ev_angstrom": 0.026, "structure_from_learned_potential": {"lattice_angstrom": [[11.074, 0.0, 0.0], [0.0, 11.074, 0.0], [0.0, 0.0, 11.074]], "sites_fractional": [["Sn", 0.2356, 0.9519, 0.9706], ["O", 0.7167, 0.3196, 0.8101], ["O", 0.9675, 0.5032, 0.2887], ["Sn", 0.5501, 0.313, 0.6939], ["O", 0.7601, 0.3604, 0.2436], ["O", 0.8008, 0.539, 0.8467], ["O", 0.3553, 0.3345, 0.4155], ["O", 0.7206, 0.602, 0.6344], ["O", 0.416, 0.5987, 0.4235], ["O", 0.8585, 0.9384, 0.1484], ["O", 0.2151, 0.6796, 0.2814], ["O", 0.9467, 0.4069, 0.6971], ["O", 0.1128, 0.3333, 0.3251], ["O", 0.9226, 0.9297, 0.8594], ["Ta", 0.4252, 0.1481, 0.4205], ["Sn", 0.7175, 0.291, 0.4003], ["O", 0.5466, 0.26, 0.3381], ["O", 0.3894, 0.0213, 0.8944], ["Sn", 0.3643, 0.7444, 0.783], ["Sn", 0.7737, 0.5353, 0.2416], ["O", 0.6331, 0.4686, 0.4323], ["Sn", 0.8384, 0.2658, 0.6741], ["Sn", 0.4467, 0.2473, 0.1149], ["O", 0.6465, 0.8172, 0.0923], ["O", 0.1508, 0.2741, 0.1181], ["O", 0.409, 0.9006, 0.6944], ["O", 0.2612, 0.3801, 0.7543], ["Ta", 0.2729, 0.8289, 0.2292], ["O", 0.4618, 0.7828, 0.9442], ["O", 0.6778, 0.2603, 0.5799], ["O", 0.6798, 0.9872, 0.9346], ["O", 0.2958, 0.668, 0.6352], ["Sn", 0.5171, 0.9418, 0.015], ["Sn", 0.0228, 0.4195, 0.4603], ["O", 0.357, 0.9535, 0.1106], ["Ta", 0.547, 0.6744, 0.1034], ["O", 0.7328, 0.937, 0.6431], ["O", 0.2405, 0.0972, 0.7295], ["Ta", 0.9018, 0.5716, 0.7182], ["Sn", 0.8875, 0.0262, 0.2959], ["O", 0.6173, 0.7833, 0.5161], ["Sn", 0.296, 0.3986, 0.5729], ["Sn", 0.5553, 0.6035, 0.5432], ["Ta", 0.6911, 0.7693, 0.6949], ["O", 0.8795, 0.3109, 0.488], ["O", 0.872, 0.7593, 0.6517], ["Sn", 0.4755, 0.4471, 0.3304], ["O", 0.0502, 0.2776, 0.8808], ["O", 0.1818, 0.8059, 0.0796], ["Ta", 0.4078, 0.0646, 0.7197], ["Sn", 0.8182, 0.8501, 0.0006], ["Sn", 0.1332, 0.2401, 0.7325], ["Sn", 0.6448, 0.9596, 0.4636], ["O", 0.5192, 0.4333, 0.8214], ["O", 0.9796, 0.1471, 0.6774], ["O", 0.9464, 0.3723, 0.0748], ["O", 0.8273, 0.9013, 0.4233], ["O", 0.2031, 0.8232, 0.8484], ["O", 0.5009, 0.5499, 0.9966], ["O", 0.2595, 0.0984, 0.4509], ["O", 0.723, 0.5814, 0.0704], ["O", 0.4034, 0.2277, 0.6108], ["O", 0.9854, 0.1481, 0.2003], ["O", 0.0386, 0.6209, 0.7957], ["O", 0.1391, 0.5418, 0.0656], ["O", 0.1036, 0.0646, 0.9894], ["O", 0.5125, 0.0162, 0.346], ["Ta", 0.9018, 0.9821, 0.7072], ["O", 0.3534, 0.2845, 0.9664], ["O", 0.4278, 0.7516, 0.1938], ["O", 0.0241, 0.0755, 0.4101], ["O", 0.5419, 0.1583, 0.7969], ["O", 0.7466, 0.1078, 0.3821], ["O", 0.5152, 0.0579, 0.5597], ["O", 0.045, 0.9377, 0.6267], ["O", 0.7952, 0.6839, 0.3297], ["O", 0.5826, 0.5777, 0.2418], ["O", 0.6241, 0.3086, 0.0183], ["O", 0.1799, 0.5141, 0.4883], ["O", 0.5309, 0.6888, 0.7138], ["O", 0.293, 0.8528, 0.4228], ["O", 0.4684, 0.453, 0.604], ["Sn", 0.3567, 0.449, 0.9051], ["Sn", 0.6655, 0.4644, 0.9362], ["O", 0.3446, 0.1647, 0.2484], ["O", 0.1358, 0.3041, 0.5655], ["O", 0.9417, 0.5687, 0.5339], ["O", 0.7874, 0.116, 0.7704], ["Sn", 0.8982, 0.7337, 0.4636], ["O", 0.5579, 0.1134, 0.0644], ["Sn", 0.1091, 0.6851, 0.9524], ["Sn", 0.1403, 0.9506, 0.4708], ["Ta", 0.0072, 0.2014, 0.0266], ["Sn", 0.2458, 0.6797, 0.4647], ["O", 0.0722, 0.7769, 0.4514], ["O", 0.1694, 0.9691, 0.2659], ["O", 0.9447, 0.7249, 0.0137], ["O", 0.8385, 0.1668, 0.0006], ["Sn", 0.1574, 0.1583, 0.2832], ["O", 0.4066, 0.4103, 0.1726], ["O", 0.7264, 0.775, 0.855], ["Ta", 0.0711, 0.4269, 0.1664], ["Ta", 0.6876, 0.1635, 0.9244], ["O", 0.2834, 0.6089, 0.8872]]}, "structure_after_r2scan": {"lattice_angstrom": [[10.782, 0.191, -0.032], [0.191, 11.289, 0.098], [-0.032, 0.098, 11.187]], "sites_fractional": [["Sn", 0.2365, 0.9456, 0.9684], ["O", 0.7155, 0.3183, 0.8137], ["O", 0.9729, 0.5051, 0.28], ["Sn", 0.5449, 0.3153, 0.6995], ["O", 0.7684, 0.3602, 0.249], ["O", 0.7956, 0.536, 0.843], ["O", 0.3602, 0.3391, 0.4184], ["O", 0.7208, 0.5966, 0.6321], ["O", 0.4177, 0.6022, 0.4223], ["O", 0.8563, 0.9409, 0.1464], ["O", 0.2135, 0.6843, 0.2807], ["O", 0.9526, 0.3979, 0.7048], ["O", 0.1089, 0.3271, 0.3213], ["O", 0.9297, 0.9299, 0.8614], ["Ta", 0.4271, 0.1543, 0.4235], ["Sn", 0.7192, 0.2899, 0.4021], ["O", 0.5488, 0.2601, 0.3298], ["O", 0.3899, 0.0181, 0.8918], ["Sn", 0.362, 0.7486, 0.7768], ["Sn", 0.774, 0.5323, 0.2413], ["O", 0.6325, 0.4657, 0.4312], ["Sn", 0.8358, 0.2673, 0.675], ["Sn", 0.4472, 0.2513, 0.1216], ["O", 0.6519, 0.8124, 0.087], ["O", 0.1532, 0.2664, 0.1202], ["O", 0.4001, 0.9059, 0.6924], ["O", 0.2566, 0.3873, 0.7542], ["Ta", 0.2723, 0.8289, 0.2279], ["O", 0.4599, 0.7849, 0.9455], ["O", 0.6735, 0.2647, 0.5823], ["O", 0.6804, 0.9885, 0.9354], ["O", 0.2908, 0.6742, 0.6324], ["Sn", 0.5186, 0.9421, 0.0155], ["Sn", 0.0241, 0.4191, 0.4522], ["O", 0.3571, 0.9551, 0.1094], ["Ta", 0.5474, 0.6757, 0.0958], ["O", 0.7446, 0.9334, 0.6424], ["O", 0.2376, 0.1098, 0.7306], ["Ta", 0.9044, 0.5632, 0.7185], ["Sn", 0.8859, 0.0229, 0.2935], ["O", 0.6178, 0.7871, 0.5202], ["Sn", 0.2964, 0.4014, 0.5732], ["Sn", 0.5566, 0.6024, 0.5434], ["Ta", 0.6951, 0.7662, 0.6929], ["O", 0.8801, 0.3152, 0.4926], ["O", 0.8751, 0.7419, 0.6489], ["Sn", 0.4739, 0.4512, 0.3281], ["O", 0.0535, 0.2739, 0.887], ["O", 0.1863, 0.8021, 0.0766], ["Ta", 0.4055, 0.0675, 0.7196], ["Sn", 0.8208, 0.8541, 0.9983], ["Sn", 0.1272, 0.2556, 0.7318], ["Sn", 0.6492, 0.96, 0.4688], ["O", 0.512, 0.4325, 0.8257], ["O", 0.9823, 0.1507, 0.6799], ["O", 0.9449, 0.3721, 0.0736], ["O", 0.8239, 0.8935, 0.4125], ["O", 0.1975, 0.8258, 0.8462], ["O", 0.4982, 0.5514, 0.9965], ["O", 0.2606, 0.0983, 0.4503], ["O", 0.7264, 0.5766, 0.0683], ["O", 0.4018, 0.2318, 0.6111], ["O", 0.9806, 0.147, 0.2016], ["O", 0.0375, 0.6141, 0.8011], ["O", 0.1487, 0.5299, 0.0541], ["O", 0.1021, 0.0597, 0.9943], ["O", 0.5176, 0.0226, 0.3521], ["Ta", 0.9045, 0.9907, 0.7133], ["O", 0.351, 0.2911, 0.9721], ["O", 0.4328, 0.7543, 0.194], ["O", 0.0219, 0.069, 0.4098], ["O", 0.5364, 0.1624, 0.7997], ["O", 0.7528, 0.1089, 0.392], ["O", 0.5173, 0.0609, 0.564], ["O", 0.0461, 0.9387, 0.6277], ["O", 0.7867, 0.6727, 0.3377], ["O", 0.5795, 0.5726, 0.2342], ["O", 0.622, 0.3082, 0.0211], ["O", 0.1831, 0.5151, 0.4787], ["O", 0.5314, 0.6896, 0.7126], ["O", 0.2941, 0.8497, 0.4218], ["O", 0.468, 0.4577, 0.6077], ["Sn", 0.3469, 0.4525, 0.9101], ["Sn", 0.6635, 0.4618, 0.938], ["O", 0.3451, 0.1676, 0.2526], ["O", 0.1376, 0.3087, 0.5624], ["O", 0.9453, 0.5609, 0.5342], ["O", 0.7833, 0.1173, 0.7696], ["Sn", 0.8954, 0.7269, 0.4636], ["O", 0.5551, 0.1141, 0.0617], ["Sn", 0.1128, 0.6835, 0.9515], ["Sn", 0.1436, 0.9485, 0.4753], ["Ta", 0.0089, 0.1986, 0.0292], ["Sn", 0.2422, 0.6803, 0.4627], ["O", 0.0693, 0.7789, 0.4542], ["O", 0.1697, 0.97, 0.2623], ["O", 0.9472, 0.7248, 0.0162], ["O", 0.8381, 0.1652, 0.9985], ["Sn", 0.1557, 0.1535, 0.2854], ["O", 0.3977, 0.4122, 0.1753], ["O", 0.731, 0.7806, 0.8504], ["Ta", 0.0749, 0.4216, 0.1597], ["Ta", 0.6822, 0.1644, 0.9269], ["O", 0.2837, 0.6151, 0.8806]]}, "run_times": ["r²SCAN and HSE06 on the channel's crystal in our DFT code (4 atoms): 11 s on 16 vCPUs (Intel Xeon).", "melt, quench and vibrations of the glass with PET-MAD, 6 runs (104 atoms): 1,802 to 2,399 s each on 4 vCPUs (AMD EPYC).", "r²SCAN relaxation of the glass in our DFT code, 6 runs (104 atoms): 273 to 554 s each on 16 vCPUs (Intel Xeon).", "levels of the glass in our DFT code, once with HSE06 and twice with dielectric-dependent PBE0, 6 runs (104 atoms): 422 to 854 s each on 16 vCPUs (Intel Xeon).", "melt and quench of the insulator on the channel with PET-MAD, 10 runs (284 atoms): 548 to 3,017 s each on 16 vCPUs (AMD EPYC, Intel Xeon).", "r²SCAN relaxation of the stack in our DFT code, 10 runs (374 atoms): 491 to 1,434 s each on 16 vCPUs (Intel Xeon)."]}